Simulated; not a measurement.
{"formula": "BaB2Se4", "space_group": "Cc", "property": "point defect", "of": {"defect": "interstitial Ba"}, "method": {"name": "r²SCAN+rVV10 supercell at one k-point, searched from several starting structures in PBEsol, corrected for its size, and set against HSE06's band edges", "program": "VASP 6.6.1, with our DFT code for the band edges and the permittivity, and pydefect 0.10.1 for the correction"}, "notes": ["Charges from +2 to 0 were calculated, in a supercell of 56 atoms whose images lie 11.7 Å apart. There, at one mean-value k-point, away from Γ, VASP relaxed seven defect structures with PBEsol, and then, with r²SCAN+rVV10, the best at each charge that the defect held. A relaxation stops, often at its first step in the second functional, once it is predicted to gain under 4 meV more in the first or 8 meV in the second, and that gain is counted. One that runs out of steps may have up to 50 meV left. The size correction (after Kumagai and Oba) uses a static permittivity of 9.0 to 10.7 by axis.", "Only its likeliest places were calculated, so a lower one may have been missed. Only the nearest neighbours are listed, so longer bonds may be left out. HSE06 often makes so wide a gap too narrow, by a few tenths of an eV or, in the widest, by over 2 eV, so levels may lie further from one edge or both than is given, and one just inside the true gap may be missed. The edges' error also passes into the formation energies of charged states, and of those with a shallow or localised carrier.", "The remaining notes are on the crystal's structure and ground state.", "The gap in r²SCAN+rVV10 is typically 20 to 30% too narrow, by our tests."], "caution": "Some of these results are doubtful; see the notes after them.", "values": {"host_band_gap_eV": 2.92, "stable_charges": [2, 1], "further_charges_may_be_stable": true, "transition_levels": [{"charges": "+2/+1", "above_valence_band_eV": null, "below_conduction_band_eV": null}], "formation_energy_with_fermi_level_at_valence_band_top_eV": {"+2": 1.36, "+1": null}, "formation_energy_with_fermi_level_in_mid_gap_eV": 4.28, "growth_for_these_energies": {"favours_the_defect": "most", "chemical_potentials_from_elements_at_0_K_eV": {"Ba": -4.78}, "in_equilibrium_with": ["solid BSe from our own calculations", "solid Ba₇B₄Se₁₃ from the Materials Project"]}, "opposite_growth": {"chemical_potentials_from_elements_at_0_K_eV": {"Ba": -4.89}, "in_equilibrium_with": ["solid BSe from our own calculations", "solid Ba₂B₄Se₁₃ from the Materials Project"], "adds_to_formation_energy_eV": 0.11}, "unpaired_electrons": {"+2": 0, "+1": 1}}, "structure": {"cell": {"a": 6.927, "b": 16.517, "c": 6.38, "beta": 112.34}, "sites": [["Ba", "4a", 0, 0.1556, 0], ["B", "4a", 0.0821, 0.4798, 0.9101], ["B", "4a", 0.3109, 0.1352, 0.588], ["Se", "4a", 0.105, 0.2191, 0.5301], ["Se", "4a", 0.2712, 0.4854, 0.7311], ["Se", "4a", 0.3088, 0.0475, 0.7906], ["Se", "4a", 0.4904, 0.1399, 0.4133]], "relaxed_in": "r²SCAN+rVV10", "starting_structure": "a guess, made by putting other elements into another crystal's structure, and relaxing or resizing it with learned potentials"}, "ground_state": {"method": "r²SCAN+rVV10", "program": "our DFT code", "energy_above_hull_meV_per_atom": 0, "magnetic_order": "none"}, "notes_on_the_results": {"notes": ["Aligned by the mean electrostatic potential, HSE06's valence-band top lies 0.29 eV below r²SCAN+rVV10's, and its conduction-band bottom 0.24 eV above r²SCAN+rVV10's, whose gap is 2.39 eV with the supercell's settings. Unless it is said below, a deep level stays put while those edges move, so its depth changes by that edge's shift.", "It isn't known whether the defect can turn negative.", "At a charge of +2, it has 8 Se at 3.02 to 3.67 Å, 3 B at 3.23 to 3.50 Å and 1 Ba at 3.58 Å, and one Ba atom has moved 1.6 Å away from it. At a charge of +1 the defect has the localised electron. 32% of its orbital is on one B, with 22% in all on two Se and 14% in all on two Ba nearby. The B's 3 bonds to Se, of 1.91 to 1.98 Å, lengthen by between 0.03 and 0.05 Å. The B moves 0.25 Å out of the plane of those three. Farther out, two Ba at 3.23 to 3.58 Å move most, by 0.23 to 0.28 Å.", "From its element at 0 K, whatever else that would form, it costs 4.78 eV less.", "The following capture's numbers are only for information, and aren't settled, since the energy of one of its two charges isn't. At a charge of +1 the defect can capture a hole from the valence-band top, which frees 1.91 eV. The atoms then move, by 5.8 amu^½ Å in mass-weighted distance, and give 0.48 eV to phonons, so the emission peaks at 1.44 eV. Of that relaxation, 0.11 eV is the correction for the cell's size, mostly for the ions' polarisation beyond it. The motion and its forces are only those within the cell. By the forces that set off that motion, the phonons' mean energy is 36 meV, and so the Huang–Rhys factor is 13. That makes the band 0.31 eV wide at half its height in the cold, and 0.40 eV at 300 K. The two states' parabolas cross 1.1 eV up, which is the classical barrier to capture without light. Any error in HSE06's gap passes into these energies.", "At a charge of +2 at least one starting structure didn't settle, or rearranged the whole cell, and is left out.", "These further numbers aren't settled. A state at a charge of 0 isn't counted, since this method can't put a further, loosely held electron on the same footing as the trapped first one. If it is counted, then by r²SCAN+rVV10's own states, at +2, +1 and 0, without the trapped one, (+1/0) lies 0.24 eV below the conduction-band bottom. A carrier in a wide orbital is counted from its band edge there, and moves with it from r²SCAN to HSE06. The energy of so spread an electron depends on the cell. At its one k-point, the perfect crystal's lowest empty level lies 0.17 eV above the conduction-band bottom.", "At a charge of +1 the electron is loosely trapped. In our tests such ones came out up to 1.1 eV deeper than in HSE06, so that charge's energy and levels aren't settled. Whether a charge more negative than +1 is stable isn't known, since that turns on an energy that this method can't give.", "These numbers aren't settled, and are only for information. With the Fermi level at the valence-band top, the formation energy came out at 3.27 eV at a charge of +1 and 6.04 eV or less at 0. A bound isn't a run's energy, but that of the next charge with a weakly bound carrier added. A localised carrier's energy is from an orbital of the distorted cell without it, and moves with its band edge from r²SCAN to HSE06. Counted from the valence-band top, the runs put the level (+2/+1) at 1.91 eV."], "on_the_method": {"known_error": "This sort of defect wasn't checked systematically, but donors' levels deeper than 0.1 eV were 0.4 eV from measured ones on average, and anion vacancies' 0.6 eV; formation energies were 0.5 eV off for Schottky and Frenkel pairs, nearly all in halides, and a like calculation of neutral oxygen vacancies was 0.8 eV off."}}, "run_times": {"this_property": ["Our DFT code, r²SCAN single point, 2 runs (14 atoms): 16 s (32 k-points) and 33 s (120 k-points) on 4 vCPUs (AMD EPYC).", "Our DFT code, r²SCAN single point with band energies (14 atoms, 32 k-points, bands at 80 k-points): 21 s on 16 vCPUs (AMD EPYC).", "Our DFT code, r²SCAN single point with band energies, 2 runs (14 atoms, 32 k-points): 22 s (bands at 15 k-points) and 26 s (bands at 25 k-points) on 4 vCPUs (AMD EPYC).", "Our DFT code, HSE06 single point with band energies (14 atoms, 32 k-points, bands at 3 k-points): 2.9 min on 16 vCPUs (AMD EPYC).", "Our DFT code, r²SCAN single point with band energies (14 atoms, 60 k-points, bands at 4 k-points): 22 s on 4 vCPUs (AMD EPYC).", "Our DFT code, r²SCAN DFPT Γ-point phonons, permittivity and Born charges with their ground state (14 atoms, 48 k-points, further k-points of its own for the field's response): 75 s on 16 vCPUs (AMD EPYC).", "pydefect, finite-size charge corrections, 15 runs: 2 to 4 s each on 4 vCPUs, summing to 39 s.", "Its runs, timed or not, include those on the perfect crystal, and any on an element, but not those behind its hull of competing phases."]}}